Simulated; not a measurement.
{"formula": "NaTl3Fe2Cl8", "space_group": "C2", "property": "altermagnetism and spin splitting", "method": {"name": "r²SCAN+U+rVV10 (U = 2.5 eV on Fe)", "program": "dft", "known_error": "Its classing of a given order agreed with a second analysis for all 137 antiferromagnets in our tests, so it is as sure as the calculated order and structure."}, "notes": ["In the calculated order, spins are opposed in all of the Fe–Fe pairs at 5.22 Å and in none at 5.38 Å. The real crystal's pattern can be another.", "The values leave out spin–orbit coupling.", "The remaining notes are on the crystal's structure and ground state.", "In our tests on five chlorides and bromides, the gap in r²SCAN with a U was up to 1.5 eV too narrow.", "r²SCAN+U+rVV10 can choose the wrong magnetic order, or give one to a crystal that really has none.", "With a U, an order of the d orbitals can distort a crystal far more than it really does."], "caution": "Some of these results are doubtful; see the notes after them.", "structure": {"cell": {"a": 12.48, "b": 7.013, "c": 8.863, "beta": 90.07}, "sites": [["Na", "2a", 0, 0, 0], ["Tl", "2b", 0, 0.0521, 0.5], ["Tl", "4c", 0.1668, 0.4994, 0.1168], ["Fe", "4c", 0.1702, 0.5071, 0.687], ["Cl", "4c", 0.0605, 0.2838, 0.8142], ["Cl", "4c", 0.1003, 0.7797, 0.7906], ["Cl", "4c", 0.1671, 0.961, 0.1881], ["Cl", "4c", 0.1765, 0.3782, 0.4517]], "relaxed_in": "r²SCAN+U+rVV10 (U = 2.5 eV on Fe)", "starting_structure": "a calculated one from the Alexandria database"}, "values": {"is_altermagnet": false, "largest_spin_moment_within_a_sphere_μB": 3.48, "best_other_order_less_best_altermagnet_meV_per_magnetic_atom": -0.4}, "ground_state": {"method": "r²SCAN+U+rVV10", "program": "dft", "energy_above_hull_meV_per_atom": 66, "magnetic_order": "antiferromagnetic"}, "notes_on_the_results": {"notes": ["It isn't an altermagnet, since a translation takes one spin's atoms to the other's, which makes the two spins' bands the same at every k-point. Of the orders that were searched, the best altermagnet lies within 0.5 meV per Fe of it, which is too close to rank. That compares the best order of each sort on the structure and k-points of the search's rougher runs, and so leaves out what each gains by relaxing.", "The remaining notes are on the crystal's structure and ground state.", "The crystal's relaxation began in space group P-3m1 with 14 atoms in the primitive cell, and didn't keep that symmetry."]}}